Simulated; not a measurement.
{"formula": "PdAu2Zn4", "space_group": "Cmmm", "property": "Mössbauer parameters", "of": {"nucleus": "197Au"}, "method": {"name": "r²SCAN", "program": "dft", "known_error": "Those of linear gold(I) were 11 to 38% too small, and those of square-planar gold(III) up to 1.9 mm/s off, most of all where the measured one is near zero."}, "notes": ["Spin–orbit coupling is left out, which can move the gradients at and beside Au. In our tests it moved some heavy elements' by next to nothing, and Bi's in Bi₂Se₃ by over half.", "The line was fitted to shifts from −1.47 to +2.45 mm/s, so one outside that range may be further off."], "values": {"sites": {"Au": {"isomer_shift_mm_per_s": null, "quadrupole_splitting_mm_per_s": 1.19, "Vzz_1e21_V_per_m2": 11.1, "asymmetry": 0.19, "Vzz_axis": "along a"}}}, "structure": {"cell": {"a": 6.412, "b": 8.43, "c": 4.206}, "sites": [["Pd", "2a", 0, 0, 0], ["Au", "4j", 0, 0.237, 0.5], ["Zn", "4e", 0.25, 0.25, 0], ["Zn", "4h", 0.2804, 0, 0.5]], "relaxed_in": "r²SCAN", "starting_structure": "a calculated one from the Alexandria database"}, "ground_state": {"method": "r²SCAN", "program": "dft", "energy_above_hull_meV_per_atom": 46, "magnetic_order": "none"}, "notes_on_the_results": {"notes": ["The parameters are for atoms at rest. Velocities are for the γ ray of 77.3 keV. The splitting has the sign of eQVzz, for the ground level's tabulated quadrupole moment Q of +547 mb (Stone, IAEA, INDC(NDS)-0833, 2021).", "At Au the isomer shift comes out as +3.00 mm/s.", "By Löwdin's projections in the DFT code, Au's d orbitals hold 9.78 electrons, and dxy + dx²−y² − (dxz + dyz)/2 − dz² is 0.00, with z along the axis of Vzz. These counts move charge from anions to cations, so they compare only between sites with like neighbours, and to about 0.03 electron. A positive imbalance makes Vzz more positive, but uneven p orbitals, which aren't counted, often outweigh it.", "The isomer shift is against a source in Pt, from the density at the nucleus by a straight line that is fitted to the measured shifts of 12 sites. It misses those by nearly a fifth of their range, so the shift isn't given as a value."]}, "run_times": {"this_property": ["r²SCAN single point with electric field gradients (7 atoms, 3,380 k-points): 3.5 min on 4 vCPUs (Intel Xeon).", "r²SCAN single point with electric field gradients on a coarser k-mesh as a check (7 atoms, 1,600 k-points): 38 s on 4 vCPUs (Intel Xeon).", "r²SCAN single point (7 atoms, 720 k-points): 23 s on 4 vCPUs (AMD EPYC).", "Together these used 18 vCPU-minutes."]}}